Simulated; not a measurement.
{"formula": "KLiPuBr6", "space_group": "P-31c", "property": "relaxed structure and formation energy", "method": {"name": "r²SCAN+rVV10", "program": "dft", "known_error": "On compounds of Pa to Cm in our tests, with or without rVV10, it missed over 50 measured formation enthalpies by 0.07 to 0.08 eV per atom and 147 volumes by 2.2% on average."}, "notes": ["A learned potential took the relaxation's first steps, and DFT finished it. No distortion of lower symmetry was looked for, except any that an order of spins or orbitals brings, so the crystal may be unstable against one.", "The values with spin–orbit coupling rest on a further run, with no atom moved and the spins started along c. All the others leave it out. With Pa to Cm we haven't tested the coupling's effect on the formation energy against measurement, and it can differ much between functionals and between programs.", "The hull is built from a list of measured and predicted phases of these elements, in the same method. Most of those were relaxed by a learned potential and then loosely by DFT, which in a few left the potential's cell as it was.", "In our tests the cohesive energies of Th to Cm missed by up to 1 eV per atom.", "The density takes Pu's mass number as 244.", "The formation energy is relative to bcc K, bcc Li, distorted δ-Pu (not its usual form, antiferromagnetic in r²SCAN+rVV10, unlike the real metal) and solid Br₂.", "Our list of phases has no other structure of this formula, so none was compared.", "A partly filled 5f shell has several states in r²SCAN, and a calculation can end in one that is up to 0.1 eV per atom above the lowest, with another gap and another ranking of the magnetic orders.", "The moments on plutonium are the spins alone, without the orbital moment, which opposes the spin and is usually as large or larger. The real moments on plutonium, and their order, may be quite different, or they may vanish.", "Plutonium has no stable isotope, so this crystal is radioactive.", "r²SCAN+rVV10 can choose the wrong magnetic order, or give one to a crystal that really has none."], "caution": "Some of these results are doubtful; see the notes after them.", "structure": {"cell": {"a": 7.09, "c": 13.798}, "sites": [["K", "2b", 0, 0, 0], ["Li", "2c", "1/3", "2/3", 0.25], ["Pu", "2d", "2/3", "1/3", 0.25], ["Br", "12i", -0.003, 0.366, 0.6361]], "relaxed_in": "r²SCAN+rVV10", "before_relaxation": {"source": "a calculated one from the Alexandria database", "space_group": "P-31c", "cell": {"a": 7.171, "c": 14.666}, "sites": [["K", "2b", 0, 0, 0], ["Li", "2c", "1/3", "2/3", 0.25], ["Pu", "2d", "2/3", "1/3", 0.25], ["Br", "12i", 0.0016, 0.3667, 0.6417]]}}, "values": {"formation_energy_eV_per_atom": -1.713, "energy_above_hull_meV_per_atom": 25, "cohesive_energy_eV_per_atom": 3.4, "band_gap_eV": 0.94, "gap_is_direct": false, "least_direct_gap_eV": 1.01, "density_g_per_cm3": 4.25, "volume_Å3_per_atom": 33.37, "magnetic_order": "ferromagnetic", "kind_of_order_is_decided_in_this_method": false, "net_moment_μB_per_formula_unit": 4.0, "formation_energy_with_spin_orbit_eV_per_atom": -1.722, "band_gap_with_spin_orbit_eV": 0.85, "dimensions_of_bonding": 3, "is_polar": false, "nearest_neighbours_Å": {"Li–Br": 2.73, "Pu–Br": 2.76, "K–Br": 3.21}, "neighbours": {"K": "6 Br at 3.21 Å [KBr₆ octahedron]", "Li": "6 Br at 2.73 Å [LiBr₆ octahedron, angles 84 to 96°]", "Pu": "6 Br at 2.76 Å [PuBr₆ octahedron, angles 83 to 96°]", "Br": "1 Li at 2.73 Å, 1 Pu at 2.76 Å and 1 K at 3.21 Å"}, "lowest_mixture_of_other_formulas": [{"formula": "K2PuBr6", "space_group": "P2_1/c", "share_of_atoms": 0.5, "formation_energy_eV_per_atom": -1.814, "structure_is_from": "Alexandria"}, {"formula": "Li2PuBr6", "space_group": "C2/m", "share_of_atoms": 0.5, "formation_energy_eV_per_atom": -1.662, "structure_is_by_analogy": true}], "energy_above_that_mixture_meV_per_atom": 25}, "notes_on_the_results": {"notes": ["A run with spin–orbit coupling can settle in several states, so it was started both afresh and from the saved density of a run without the coupling. The two ended 1 meV per Pu atom apart, which is too close to rank. The values with the coupling are those of the start from the density, and the fresh start had a gap of 1.05 eV. These starts can't rule out a still lower state. Each run that read the density was on the DFT code, and its time includes a repeat of the run that saved it.", "Through its 6 Br, Li shares edges with 3 Pu. Through its 6 Br, Pu shares edges with 3 Li. That count leaves out K.", "The magnetic order is undecided, since the lowest states are too close to rank with confidence.", "A distortion to a lower symmetry strains the crystal by up to 1.1% and shifts atoms by up to 0.05 Å, which is averaged out in the structure that is given.", "The band gap is indirect, from Γ to M. Both edges of the gap belong to the majority spin. The least direct gap within one spin lies at Γ. r²SCAN puts the filled 5f levels of plutonium too high and the empty ones too low, so the real gap may be much wider than r²SCAN's, as it was by 1.5 to 2 eV in our tests of three dioxides."]}, "run_times": {"relaxation_and_ground_state": ["The learned potential PET-OMat, first guess at the structure, which DFT may not use (18 atoms): 6 s on 4 vCPUs (AMD EPYC).", "r²SCAN+rVV10 single point, 17 runs (spin-polarised): from 24 s (18 atoms, 4×4×4 k-mesh, light settings) to 9.2 min (36 atoms, 45 k-points) on 16 vCPUs, summing to 29 min.", "r²SCAN+rVV10 relaxation, 3 runs (spin-polarised): from 2.2 min (18 atoms, 32 k-points, 11 steps) to 8.2 min (36 atoms, 8 k-points, 6 steps) on 16 vCPUs, summing to 15 min.", "r²SCAN+rVV10 single point with band energies, 3 runs (18 atoms, spin-polarised): from 59 s (75 k-points, bands at 74 k-points) to 89 s (75 k-points, bands at 27 k-points) on 16 vCPUs, summing to 3.5 min.", "r²SCAN+rVV10+SOC single point with band energies, 3 runs (18 atoms, 24 k-points): from 2.4 min (bands at 14 k-points) to 17 min (with a search for the band edges over many further k-points) on 16 vCPUs, summing to 26 min.", "Together these used 19 vCPU-hours."]}}